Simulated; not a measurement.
{"formula": "LaCoIrSn2", "space_group": "P4/nmm", "property": "plasma frequency and Fermi velocity", "method": {"name": "r²SCAN", "program": "The DFT code and BoltzTraP2 26.3.1", "known_error": "In our tests on 28 metals, its plasma frequencies missed the measured ones by 13% in the median and were mostly too high, most of all in the magnets Fe and FeSn, at 1.7 and 2.6 times the measured."}, "notes": ["BoltzTraP2 interpolated the bands from 600 irreducible k-points. The sums over the Fermi surface are at 300 K, without spin–orbit coupling, averaged over magnetic domains. The plasma frequency is Drude's, unscreened. All electrons are taken to have one mean free path λ, which isn't calculated. Correlations that make electrons heavier are left out.", "These are the figures of the magnetic order that is given, and can change much with that order.", "The remaining notes are on the crystal's structure and ground state.", "r²SCAN puts the magnetic metals Cr, Fe and Co too low in energy beside many of their compounds, so one that has been made can seem unstable, most of all where that element is among its competing phases.", "r²SCAN can give a metal moments that are too large, or that the real one lacks, and can choose the wrong order."], "caution": "The crystal's structure or ground state is in some doubt; see the notes after the results.", "values": {"plasma_frequency_eV": 2.34, "rms_fermi_velocity_1e5_m_per_s": 3.0, "resistivity_times_mean_free_path_1e-16_ohm_m2": 28.8, "lowest_plasma_frequency_eV": 1.45, "highest_plasma_frequency_eV": 2.67, "resistivity_times_mean_free_path_along_best_axis_1e-16_ohm_m2": 22.5, "resistivity_times_mean_free_path_along_worst_axis_1e-16_ohm_m2": 66.8}, "structure": {"origin_choice": 2, "cell": {"a": 4.445, "c": 10.655}, "sites": [["La", "2c", 0.25, 0.25, 0.2515], ["Co", "2c", 0.25, 0.25, 0.629], ["Ir", "2a", 0.75, 0.25, 0], ["Sn", "2b", 0.75, 0.25, 0.5], ["Sn", "2c", 0.25, 0.25, 0.8649]], "relaxed_in": "r²SCAN", "starting_structure": "a calculated one from the Open Quantum Materials Database"}, "ground_state": {"method": "r²SCAN", "program": "dft", "energy_above_hull_meV_per_atom": 148, "magnetic_order": "antiferromagnetic"}, "notes_on_the_results": {"notes": ["The plasma frequency is 2.67 eV in the ab plane and 1.45 along c, with a root mean square of 2.34. On their own k-mesh, these sums have 0.49 states per eV and atom at the Fermi level.", "The resistivity times λ is 22.5 × 10⁻¹⁶ Ω m² in the ab plane and 66.8 along c, with a harmonic mean of 28.8.", "The remaining notes are on the crystal's structure and ground state.", "In its magnetic order, a distortion strains the crystal by up to 0.4%, which is averaged out in the structure that is given."]}, "run_times": {"this_property": ["r²SCAN single point with band energies, 8 runs (20 atoms, 216 k-points, spin-polarised): from 39 s (bands at 48 k-points) to 8.1 min (bands at 320 k-points) on 16 vCPUs, summing to 25 min.", "BoltzTraP2, band interpolation and Boltzmann transport, 4 runs (20 atoms, 18 bands): from 4 s (48 irreducible k-points) to 7 s (600 irreducible k-points) on 4 vCPUs (Intel Xeon), summing to 19 s.", "Together these used 6.7 vCPU-hours."]}}